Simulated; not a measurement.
{"formula": "K4BiTa3O12", "space_group": "Im-3m", "property": "refractive index and optical absorption", "method": {"name": "r²SCAN by independent particles, moved to HSE06's gap, without excitons, local fields, phonons or spin–orbit coupling", "program": "dft", "known_error": "In our tests on 54 crystals with direct gaps over 1.2 eV, it missed the refractive index measured below the gap by 3% on average, while Abbe numbers were about a quarter too high, and absorption near the edge was often only half the measured."}, "notes": ["If p, d or f levels of Bi form a band edge, spin–orbit coupling mixes them, which can brighten a weak or forbidden transition, though not one that parity forbids.", "The onsets share the error of HSE06's gap. In our tests on 25 oxides of early transition metals to which it gave 2 to 4 eV, HSE06 missed the measured gap, mostly an edge of absorption, by 0.4 eV on average, and was usually too wide.", "The remaining notes are on the crystal's structure and ground state.", "The gap in r²SCAN is typically 20 to 30% too narrow, by our tests."], "caution": "Some of these results are doubtful; see the notes after them.", "values": {"refractive_index_at_long_wavelengths": 2.1, "electronic_permittivity": 4.39, "refractive_index_at_589_nm": 2.17, "abbe_number": null, "onset_of_direct_absorption_at_1_per_μm_eV": 3.4, "onset_above_band_gap_eV": 1.09, "onset_of_direct_absorption_at_10_per_μm_eV": 4.2, "direct_absorption_at_589_nm_per_μm": 0, "efficiency_of_an_ideal_solar_cell_0.5_μm_thick_by_direct_absorption_percent": 2.0}, "structure": {"cell": {"a": 8.056}, "sites": [["K", "8c", 0.25, 0.25, 0.25], ["Bi", "2a", 0, 0, 0], ["Ta", "6b", 0, 0.5, 0.5], ["O", "12d", 0.25, 0, 0.5], ["O", "12e", 0.2569, 0, 0]], "relaxed_in": "r²SCAN", "starting_structure": "a calculated one from the Alexandria database"}, "ground_state": {"method": "r²SCAN", "program": "dft", "energy_above_hull_meV_per_atom": 20, "magnetic_order": "none"}, "notes_on_the_results": {"notes": ["Every transition is moved up by 1.02 eV, which makes the least direct gap 2.35 eV, as in HSE06. The band gap in HSE06 is 2.31 eV, and without phonons nothing is absorbed between the two. The calculated cell is nearly 4 copies of a smaller one, whose bands it folds together, so the least direct gap here may be an indirect gap of that smaller cell.", "The transition across r²SCAN's least direct gap, at Γ in this cell's folded zone, is forbidden or nearly so: its Kane energy 2|p|²/m is under 0.01 eV. The first transition at that point whose mean Kane energy is 1 eV or more lies 1.99 eV higher.", "Direct absorption that is under 1 per μm, but can still matter in a thick piece, begins at the least direct gap of 2.35 eV.", "Up to 9 eV, the mean ε₂, smoothed by 0.1 eV, has peaks of 1.5 at 4.5 eV, 8.2 at 6.2 eV and 4.9 at 7.2 eV.", "The index rises by 0.0579 from 656 to 486 nm, for an Abbe number of 20.1, which doesn't count, since the crystal absorbs at or near those wavelengths.", "Sunlight (AM1.5G) offers 8.8 mA/cm² above the band gap of 2.31 eV, of which a film 500 nm thick on a mirror, with no reflection at its front, absorbs 1.1. With only the radiative loss of a perfect absorber with that gap, a film's efficiency would be 2.0%."]}, "run_times": {"this_property": ["HSE06 single point (20 atoms, 4×4×4 k-mesh): 36 s on 16 vCPUs (Intel Xeon).", "r²SCAN single point with independent-particle optics (20 atoms, 4×4×4 k-mesh, 154 bands, k·p interpolation between the k-points): 74 s on 4 vCPUs (Intel Xeon).", "r²SCAN single point with independent-particle optics (20 atoms, 4×4×4 k-mesh, 1 k-point for the optics, 41 empty bands): 18 s on 4 vCPUs (Intel Xeon).", "Together these used 16 vCPU-minutes."]}}